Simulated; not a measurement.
{"formula": "Ba6MgAl2", "space_group": "Immm", "property": "relaxed structure and formation energy", "method": {"name": "r²SCAN", "program": "dft", "known_error": "On alloys and other crystals with few anions or none in our tests, it missed measured formation enthalpies by 0.05 eV per atom and volumes by 1.5% on average. Its competing phases and elements may have used any of our builds. Put on one zero, their energies agreed within 0.13 meV per atom in nine of ten, but about one magnetic run in fifty ended in another state."}, "notes": ["The hull is built from a list of measured and predicted phases of these elements, in the same method. Most of those were relaxed by a learned potential and then loosely by DFT, which in a few left the potential's cell as it was.", "The states at the Fermi level are averaged over about 0.1 eV.", "A label such as Ba1 counts that element's sites, in the structure's order.", "The formation energy is relative to bcc Ba, hcp Mg and fcc Al.", "Our list of phases has no other structure of this formula, so none was compared."], "caution": "Some of these results are doubtful; see the notes after them.", "structure": {"cell": {"a": 11.392, "b": 11.811, "c": 12.675}, "sites": [["Ba", "8l", 0, 0.2995, 0.3186], ["Ba", "8m", 0.2083, 0, 0.2358], ["Ba", "8n", 0.1852, 0.2797, 0], ["Mg", "2a", 0, 0, 0], ["Mg", "2c", 0.5, 0.5, 0], ["Al", "4e", 0.3805, 0, 0], ["Al", "4j", 0.5, 0, 0.3961]], "relaxed_in": "r²SCAN", "before_relaxation": {"source": "a calculated one from the Alexandria database", "space_group": "Immm", "cell": {"a": 11.257, "b": 11.883, "c": 12.459}, "sites": [["Ba", "8l", 0, 0.2908, 0.3192], ["Ba", "8m", 0.218, 0, 0.2394], ["Ba", "8n", 0.1835, 0.2717, 0], ["Mg", "2a", 0, 0, 0], ["Mg", "2c", 0.5, 0.5, 0], ["Al", "4e", 0.381, 0, 0], ["Al", "4j", 0.5, 0, 0.3941]]}}, "values": {"formation_energy_eV_per_atom": -0.084, "energy_above_hull_meV_per_atom": 49, "cohesive_energy_eV_per_atom": 2.43, "band_gap_eV": 0.0, "states_at_fermi_level_per_eV_per_atom": 0.72, "unenhanced_sommerfeld_coefficient_mJ_per_K2_per_mol_of_atoms": 1.69, "density_g_per_cm3": 3.51, "volume_Å3_per_atom": 47.37, "magnetic_order": "ferromagnetic", "kind_of_order_is_decided_in_this_method": true, "net_moment_μB_per_formula_unit": 1.41, "dimensions_of_bonding": 3, "is_polar": false, "nearest_neighbours_Å": {"Al–Al": 2.63, "Ba–Al": 3.57, "Ba–Mg": 3.82}, "neighbours": {"Ba1": "3 Al (2 at 3.57 and 1 at 3.61 Å), 10 Ba at 4.14 to 4.74 Å and 1 Mg at 4.22 Å", "Ba2": "2 Al at 3.58 and 3.89 Å, 2 Mg at 3.82 and 4.10 Å and 8 Ba at 4.14 to 4.46 Å", "Ba3": "3 Al (2 at 3.60 and 1 at 3.98 Å), 2 Mg at 3.92 and 4.43 Å and 9 Ba at 4.22 to 4.56 Å", "Mg1": "8 Ba (4 at 3.82 and 4 at 3.92 Å)", "Mg2": "12 Ba (4 at 4.10, 4 at 4.22 and 4 at 4.43 Å) [icosahedron]", "Al1 and Al2": "1 Al at 2.63 to 2.72 Å and 8 Ba at 3.57 to 3.98 Å"}, "lowest_mixture_of_other_formulas": [{"formula": "Ba", "share_of_atoms": 0.433}, {"formula": "Ba4Al5", "space_group": "P6_3/mmc", "share_of_atoms": 0.4, "formation_energy_eV_per_atom": -0.292, "structure_is_from": "the Materials Project"}, {"formula": "BaMg2", "space_group": "P6_3/mmc", "share_of_atoms": 0.167, "formation_energy_eV_per_atom": -0.097, "structure_is_from": "the Materials Project"}], "energy_above_that_mixture_meV_per_atom": 49}, "notes_on_the_results": {"notes": ["DFT reaches this structure both by itself and after a learned potential has taken the relaxation's first steps. No distortion of lower symmetry was looked for, except any that an order of spins or orbitals brings, so the crystal may be unstable against one.", "DFT often gives a metal weak moments that the real one lacks, so this one's may not be real."]}, "run_times": {"relaxation_and_ground_state": ["The learned potential PET-MAD, first guess at the structure, which DFT may not use (18 atoms): 13 s on 4 vCPUs (AMD EPYC).", "r²SCAN single point, 3 runs (18 atoms): from 23 s (45 k-points, light settings) to 87 s (16 k-points, spin-polarised) on 4 vCPUs, summing to 2.5 min.", "r²SCAN single point, 7 runs (spin-polarised, light settings): from 16 s (18 atoms, 48 k-points) to 1.9 min (72 atoms, 12 k-points) on 16 vCPUs, summing to 4.8 min.", "r²SCAN relaxation, 8 runs (spin-polarised): from 36 s (18 atoms, 3×3×3 k-mesh, 5 steps) to 7.6 min (72 atoms, 15 k-points, 6 steps) on 16 vCPUs, summing to 25 min.", "r²SCAN single point with band energies (18 atoms, 108 k-points, bands at 51 k-points, spin-polarised): 69 s on 16 vCPUs (AMD EPYC).", "Together these used 8.3 vCPU-hours."]}}